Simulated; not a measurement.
{"formula": "Mg2CoGa", "space_group": "P6_3/mmc", "property": "relaxed structure and formation energy", "method": {"name": "r²SCAN", "program": "dft", "known_error": "On magnetic metals in our tests, it missed measured formation enthalpies by 0.08 eV per atom and volumes by 2% on average. Its competing phases and elements may have used any of our builds. Put on one zero, their energies agreed within 0.13 meV per atom in nine of ten, but about one magnetic run in fifty ended in another state."}, "notes": ["A learned potential took the relaxation's first steps, and DFT finished it. No distortion of lower symmetry was looked for, except any that an order of spins or orbitals brings, so the crystal may be unstable against one.", "The hull is built from a list of measured and predicted phases of these elements, in the same method. Most of those were relaxed by a learned potential and then loosely by DFT, which in a few left the potential's cell as it was.", "In our tests the cohesive energies of 22 transition metals missed by 0.4 eV per atom on average, and a compound carries its elements' errors in proportion.", "The states at the Fermi level are averaged over about 0.1 eV.", "The formation energy is relative to hcp Mg, ferromagnetic fcc Co (lower in r²SCAN than its usual form) and α-Ga.", "Our list of phases has no other structure of this formula, so none was compared.", "r²SCAN puts the magnetic metals Cr, Fe and Co too low in energy beside many of their compounds, so one that has been made can seem unstable, most of all where that element is among its competing phases. In our tests, the formation energies of CoSb, Co₂P, Zr₂Co, HfCo₂, FeGe, FeSi and Cr₃Si lay about 0.1 to 0.2 eV per atom above measured ones, but those of Pt's alloys with Cr or Fe (CrPt₃, FePt, FePt₃ and Fe₃Pt) lay about as far below.", "r²SCAN can give a metal moments that are too large, or that the real one lacks, and can choose the wrong order."], "caution": "Some of these results are doubtful; see the notes after them.", "structure": {"cell": {"a": 4.207, "c": 8.705}, "sites": [["Mg", "4f", "1/3", "2/3", 0.5853], ["Co", "2c", "1/3", "2/3", 0.25], ["Ga", "2b", 0, 0, 0.25]], "relaxed_in": "r²SCAN", "before_relaxation": {"source": "a calculated one from the Alexandria database", "space_group": "P6_3/mmc", "cell": {"a": 4.241, "c": 8.616}, "sites": [["Mg", "4f", "1/3", "2/3", 0.5831], ["Co", "2c", "1/3", "2/3", 0.25], ["Ga", "2b", 0, 0, 0.25]]}}, "values": {"formation_energy_eV_per_atom": -0.033, "energy_above_hull_meV_per_atom": 119, "cohesive_energy_eV_per_atom": 2.78, "band_gap_eV": 0.0, "states_at_fermi_level_per_eV_per_atom": 0.53, "unenhanced_sommerfeld_coefficient_mJ_per_K2_per_mol_of_atoms": 1.24, "density_g_per_cm3": 4.41, "volume_Å3_per_atom": 16.67, "magnetic_order": "antiferromagnetic", "kind_of_order_is_decided_in_this_method": true, "net_moment_μB_per_formula_unit": 0.0, "dimensions_of_bonding": 3, "is_polar": false, "nearest_neighbours_Å": {"Co–Ga": 2.43, "Mg–Co": 2.82}, "neighbours": {"Mg": "4 Co (3 at 2.82 and 1 at 2.92 Å), 3 Ga at 2.82 Å and 4 Mg (3 at 2.85 and 1 at 2.87 Å)", "Co": "3 Ga at 2.43 Å and 8 Mg (6 at 2.82 and 2 at 2.92 Å)", "Ga": "3 Co at 2.43 Å and 6 Mg at 2.82 Å"}, "lowest_mixture_of_other_formulas": [{"formula": "Mg5Ga2", "space_group": "Ibam", "share_of_atoms": 0.438, "formation_energy_eV_per_atom": -0.142, "structure_is_from": "the Materials Project"}, {"formula": "Mg2Co3Ga", "space_group": "R-3m", "share_of_atoms": 0.375, "formation_energy_eV_per_atom": -0.141, "structure_is_from": "our own calculations"}, {"formula": "MgCoGa", "space_group": "Imma", "share_of_atoms": 0.188, "formation_energy_eV_per_atom": -0.197, "structure_is_from": "OQMD"}], "energy_above_that_mixture_meV_per_atom": 119}, "notes_on_the_results": {"notes": ["In its magnetic order, a distortion strains the crystal by up to 1.0% and shifts atoms by up to 0.01 Å, which is averaged out in the structure that is given."]}, "run_times": {"relaxation_and_ground_state": ["The learned potential PET-OMat, first guess at the structure, which DFT may not use (8 atoms): 8 s on 4 vCPUs (AMD EPYC).", "r²SCAN single point, 9 runs (8 atoms): from 8 s (108 k-points, spin-polarised) to 31 s (864 k-points, spin-polarised) on 4 vCPUs (AMD EPYC), summing to 2.6 min.", "r²SCAN single point, 7 runs (spin-polarised): from 13 s (16 atoms, 250 k-points, light settings) to 34 s (16 atoms, 405 k-points) on 16 vCPUs (AMD EPYC), summing to 2.3 min.", "r²SCAN relaxation, 4 runs (spin-polarised): from 7 s (8 atoms, 405 k-points, 5 steps) to 46 s (16 atoms, 405 k-points, 4 steps) on 16 vCPUs (AMD EPYC), summing to 87 s.", "r²SCAN single point with band energies (16 atoms, 405 k-points, bands at 241 k-points, spin-polarised): 43 s on 16 vCPUs (AMD EPYC).", "Together these used 83 vCPU-minutes."]}}